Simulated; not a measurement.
{"formula": "Sr2MgGa4Sn3", "space_group": "P-4m2", "property": "optical response and colour of a metal", "method": {"name": "r²SCAN", "program": "dft", "known_error": "In our tests on 21 metals, its reflectance near 633 nm missed the measured one by 4 percentage points in the median, but by 19 to 28 in copper, TiN and AuAl₂, and in an earlier test by 38 in VN."}, "notes": ["The spectrum is that of independent particles, without local fields or spin–orbit coupling. The free electrons' damping isn't calculated, but taken as 0.1 eV. The transitions between bands are smeared by 0.1 eV, and their lifetimes, which would smooth peaks and dips, are left out.", "A reflectance is a flat surface's at normal incidence, and the colour is that of its mirror reflection in daylight. They and ε are means over polarisations. The film is free-standing and has that mean ε, and the sunlight is AM1.5G. The sphere is far smaller than the wavelength, and a value for a range is a mean over photon energy. The dip is the lowest clear local minimum from 390 to 750 nm, and its place is only rough.", "The lowest plasmon is taken as the first energy at which ε₁ rises through zero with an ε₂ under 2, or under 5 if that zero is sharp. The strongest peak of energy loss can lie far higher. Over 8 eV ε₁ often grazes zero, so the plasmon can be many eV wide, and another zero could have counted. Its energy hasn't been tested against measurement.", "The remaining notes are on the crystal's structure and ground state.", "r²SCAN puts grey tin, the reference for Sn, about 0.1 eV per atom too far below white tin, the metal (against the real difference in Mehl et al., arXiv:2010.07168). So a metal's formation energy can be about 0.1 eV too high for each Sn atom, as our fit to measured intermetallics also finds, with a wide scatter. That changes its energy above the hull only where elemental Sn is a competing phase."], "values": {"unscreened_plasma_energy_of_free_electrons_eV": 4.58, "least_unscreened_plasma_energy_over_polarisations_eV": 1.78, "polarisation_of_plasmon_and_onset": "across c", "lowest_plasmon_eV": 12.26, "interband_onset_eV": null, "reflectance_percent": {"450 nm": 60, "550 nm": 59, "633 nm": 62, "650 nm": 62}, "permittivity_at_633_nm": {"ε1": -3.7, "ε2": 24}, "dip_in_reflectance": {"wavelength_nm": 490, "reflectance_percent": 58}, "interband_ε2": {"0.5 eV": 53, "0.75 eV": 37, "1 eV": 28, "1.25 eV": 29, "1.5 eV": 27, "2 eV": 23, "3 eV": 19, "5 eV": 4.5}, "plasmonic_quality_−ε1/ε2_at_633_nm": 0.15, "colour_CIELAB": {"L*": 82, "a*": 2, "b*": 0, "C*": 2}, "sunlight_absorbed_by_an_opaque_piece_percent": 37, "daylight_through_a_10_nm_film_percent": 19, "width_of_hyperbolic_range_eV": 0.05, "absorption_of_a_small_sphere_in_water_um2_per_um3": {"400 to 700 nm": 12, "700 to 1350 nm": 4.1}, "mean_interband_ε2_from_800_to_2500_nm": 33}, "structure": {"cell": {"a": 4.856, "c": 10.891}, "sites": [["Sr", "2g", 0, 0.5, 0.2554], ["Mg", "1a", 0, 0, 0], ["Ga", "1c", 0.5, 0.5, 0.5], ["Ga", "1d", 0, 0, 0.5], ["Ga", "2g", 0, 0.5, 0.8715], ["Sn", "1b", 0.5, 0.5, 0], ["Sn", "2g", 0, 0.5, 0.6253]], "relaxed_in": "r²SCAN", "starting_structure": "a calculated one from the Alexandria database"}, "ground_state": {"method": "r²SCAN", "program": "dft", "energy_above_hull_meV_per_atom": 118, "magnetic_order": "none"}, "notes_on_the_results": {"notes": ["The free electrons' plasma energy is 4.58 eV (5.5 across c and 1.8 along c). The plasmon is given for light polarised across c, where the crystal conducts best. With the transitions between bands, the lowest plasmon lies at 12.26 eV, where that polarisation's ε₁ rises through zero and ε₂, with the free electrons' part, is 0.17.", "For light polarised across c, the ε₂ of the transitions between bands is already over 1 at 0.3 eV, the lowest energy that is looked at, so no onset is given. A clear window, in which it stays under 1 just above the plasmon, is looked for only where the plasmon lies under 5 eV.", "At 633 nm, by axis, ε is −9.1 + 21i across c and 7.1 + 31i along c. Depending on the polarisation, it reflects 64% across c and 57% along c, a contrast of 7 points.", "The absorption of a small sphere of it in water has no strong, clear peak between 0.5 and 5 eV, but rises to 96 μm² per μm³ by 5 eV. The sphere's plasmon needs ε₁ near −3.5 and a small ε₂.", "From 0.59 eV to 0.64 eV the crystal is hyperbolic: ε₁ is negative for one polarisation and positive for another, and in both larger in size than ε₂. The loss matters least at 0.61 eV, where ε is −68 + 63i across c and 25 + 24i along c. Its lower end is set by the positive ε₁, and just beyond it ε is 25 + 25i along c. Its upper end is set by the negative ε₁, and just beyond it ε is −58 + 58i across c."]}, "run_times": {"this_property": ["r²SCAN single point with independent-particle optics (10 atoms, 256 k-points, 128-point k-mesh for the optics, 145 bands, k·p interpolation between the k-points): 1.7 min on 4 vCPUs (AMD EPYC)."]}}